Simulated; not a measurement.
{"step": "CH3Br* → CH3* + Br*", "face": "C49-TiSi₂(021)", "about": "Part of a network of reactions for the thermal atomic layer deposition of TiSi2 on itself. The slab was cut from the crystal at rev-vdW-DF2's lattice (a = 3.537, b = 13.585, c = 3.572 Å), and is 8.6 Å thick, with its lowest 56% of atoms held and Si outermost. In rev-vdW-DF2 it had the lowest surface energy, by only 0.1%, of 34 endings of 9 low-index faces that aren't polar, each in its smallest cell, at chemical potentials midway between those of the film's equilibria with its two neighbouring solids. In rev-vdW-DF2's tests of this slab with Cl, CO and an adatom, a finer k-mesh than the energies' moved an energy of adsorption by up to 0.010 eV (0.7%), a wider cell (where the site was the same) by 0.01 eV (0.8%), and more held layers by 0.04 eV (3.3%), where the percentages are of those energies' mean size. By rev-vdW-DF2's static energies this ending would take up more Si even at the film's Si-poor limit, so a lone fragment here binds to a face that would probably be partly covered. The solid TiSi2 of a cycle's reactions is the usual form, against which this one's static energy is -0.015 eV an atom in rev-vdW-DF2. The film is taken to be this form of the crystal, though it may grow in another, or be amorphous.", "method": "Plane-wave PAW DFT in our DFT code. rev-vdW-DF2 made the structures and vibrations, from starts that learned potentials proposed, and r²SCAN+rVV10, optB88-vdW and RPBE are single points on those structures. optB88-vdW is close kin to rev-vdW-DF2, so their agreement shows little, and RPBE has no dispersion, so it binds large fragments too weakly. A star marks what is adsorbed. Each fragment is alone in its cell on a clean face, where a film that grows is crowded and rough. Energies are electronic, with no zero-point energy unless they say so. The slab is Ti30Si60, with its lowest 50 atoms held, in a cell of 1.36 nm² by 25 Å, with a dipole correction. Its k-mesh is 2×2 shifted for structures and 3×3 for energies, which are extrapolated from a Gaussian smearing of 0.2 eV. Each energy had a search for lower electronic states. rev-vdW-DF2's also tested for a magnet, and the other methods have spin only where it found one. Wavenumbers are with the slab held still, so by the reduced mass the stretch of a bond to one of its atoms is too low, by up to about half where that atom is much the lighter. Reactants and products are each at their lowest found, and apart, from runs that aren't among those timed here. Free molecules and solids were relaxed in rev-vdW-DF2 too, in cells and meshes of their own, and each method has one cutoff for them and the slab. Atoms count as bonded within 1.22 times the sum of their covalent radii plus 0.1 Å, and hollows of different stacking aren't told apart.", "search": "The learned potential PET-MAD began 18 scans and 40 guesses with the bonds half made, and refined the lowest, which it also tried at 24 other places. Another learned potential climbed from 32 copies of the lowest tops. DFT tried 3 of the lowest paths, and a lower one may exist. Moves between sites and conformers are taken to be faster than the step. One calculator jumped between all these structures, which is the likely cause of any warning on its trajectory's energy.", "known_errors": ["Against 15 barriers of small molecules on Ru, Rh, Ir and NiAl, derived from measurements (three are those of functionals that match molecular beams, one of them RPBE), the mean absolute error was 0.41 eV (46% of the mean size) in rev-vdW-DF2, 0.50 (55%) in r²SCAN+rVV10, 0.35 (39%) in optB88-vdW and 0.16 (18%) in RPBE. On average rev-vdW-DF2 put the 7 from the gas 0.56 eV (77%) too low, the 5 splittings on the surface 0.29 eV (31%) too low and the 3 recombinations 0.28 eV (22%) too high. In rev-vdW-DF2, 29 differences between them of over 0.2 eV (0.87 on average) were 58% off, and 86% had the right sign. So rev-vdW-DF2 missed our pass mark (0.2 eV and 25%, with differences under 50% off and 85% right in sign). RPBE met it. Trends between faces are barely tested. No measured case had a halogen, a precursor or a large ligand, or was on Mo or a silicide.", "A random 162 steps were searched again on PET-MAD alone, about three times as hard and from another seed. In rev-vdW-DF2 its top was over 0.1 eV lower (about 14% of a typical barrier) in 24, and that much higher in 11. Only 10 of the lower ones were converged saddles that lead to the products, and those were at most 0.5 eV lower.", "As a test of the program alone, VASP made r²SCAN+rVV10 single points on the same structures for 1099 steps of smaller fragments without spin. Its barriers differed from our DFT code's by a mean 0.004 eV (0.6% of their mean size), and by at most 0.03."], "outcome": "The top is a saddle that was converged on DFT's forces, with a negative curvature along its mode. DFT relaxations from its two sides gave the structures before and after it. Those could stop at 0.05 eV/Å, so either may be a shelf and no true minimum.", "top_above_the_reactants_eV": {"rev-vdW-DF2": 0.56, "r²SCAN+rVV10": 0.65, "optB88-vdW": 0.56, "RPBE": 0.63, "range": "0.09 eV, 15% of their mean size (0.09 eV without RPBE)"}, "top_above_the_free_molecule_eV": {"rev-vdW-DF2": 0.17, "r²SCAN+rVV10": 0.27, "optB88-vdW": 0.14, "RPBE": 0.84, "range": "0.70 eV, 197% of their mean size (0.13 eV without RPBE)", "signs": "agree"}, "reaction_energy_eV": {"rev-vdW-DF2": -2.22, "r²SCAN+rVV10": -2.51, "optB88-vdW": -2.17, "RPBE": -1.96, "range": "0.55 eV, 25% of their mean size (0.34 eV without RPBE)", "signs": "agree"}, "rates": {"about": "By transition-state theory, at kT/h over the highest in free energy of the top and the two sides, with no tunnelling, diffusion or count of equivalent paths. Where two fragments meet, a constant is per site, and is to be multiplied by both coverages. The adsorbate's atoms vibrate harmonically on a rigid slab, with imaginary modes and those under 50 cm⁻¹ raised to that, which understates the entropy of what is loosely bound.", "°C": [200, 300, 400], "forward": {"rev-vdW-DF2_zero_point_change_to_the_top_eV": -0.08, "rev-vdW-DF2_prefactor_over_the_top_at_300_°C_per_s": "7.3e+12", "log10_rate_constant_per_s": {"rev-vdW-DF2": [7.7, 8.7, 9.3], "r²SCAN+rVV10": [6.7, 7.9, 8.7], "optB88-vdW": [7.7, 8.7, 9.4], "RPBE": [6.9, 8.0, 8.8], "range": [1.0, 0.8, 0.7], "range_without_RPBE": [1.0, 0.8, 0.7]}}, "backward": {"rev-vdW-DF2_zero_point_change_to_the_top_eV": -0.06, "rev-vdW-DF2_prefactor_over_the_top_at_300_°C_per_s": "7.6e+13", "log10_rate_constant_per_s": {"rev-vdW-DF2": [-15.2, -10.0, -6.4], "r²SCAN+rVV10": [-19.3, -13.4, -9.3], "optB88-vdW": [-14.6, -9.6, -6.0], "RPBE": [-13.2, -8.4, -5.0], "range": [6.1, 5.0, 4.3], "range_without_RPBE": [4.7, 3.8, 3.3]}}, "from_the_gas": {"about": "Of an ideal gas that is trapped at every collision, and then either leaves or takes this step, on 15 sites a nm².", "collisions_per_site_and_s_at_10_Pa": [8300.0, 7500.0, 6900.0], "log10_chance_per_collision": {"rev-vdW-DF2": [-3.9, -3.5, -3.2], "r²SCAN+rVV10": [-5.0, -4.4, -4.0], "optB88-vdW": [-3.6, -3.3, -3.0], "RPBE": [-11.0, -9.4, -8.2], "range": [7.4, 6.1, 5.2], "range_without_RPBE": [1.4, 1.1, 1.0]}}}, "in_rev-vdW-DF2": {"apart": {"CH3Br*": "Br to 1 Ti", "Br*": "Br to 1 Si and 1 Ti", "CH3*": "C to 1 Si; H to 1 Ti"}, "along_the_path": {"before": {"eV_against_the_top_on_the_structures_mesh": -0.57, "parting_C1–Br5_Å": 2.02, "bonded": "Br to 1 Ti"}, "top": {"eV_against_the_top_on_the_structures_mesh": 0.0, "parting_C1–Br5_Å": 2.62, "bonded": "Br to 1 Si and 1 Ti"}, "after": {"eV_against_the_top_on_the_structures_mesh": -2.31, "parting_C1–Br5_Å": 3.95, "bonded": "C to 1 Si; Br to 1 Si and 1 Ti"}}, "at_the_top": {"bonds_to_the_slab_Å": {"Br5–Si(s)": [2.54], "Br5–Ti(s)": [2.62]}, "own_bonds_Å": {"C1–H2": 1.09, "C1–H3": 1.09, "C1–H4": 1.09}, "bader_charge_e": -0.47, "bader_charges_e": {"C1": -0.16, "H2": 0.04, "H3": 0.04, "H4": 0.03, "Br5": -0.4}, "work_function_eV": {"clean": 4.95, "with_it": 4.85}, "d_band_centre_of_the_bonded_atoms_when_clean_eV": 1.01, "largest_move_of_a_slab_atom_Å": 0.19, "wavenumbers_cm-1": "265i 44 60 85 99 141 192 499 526 880 1360 1386 2994 3135 3154", "structure_Å": "C1 0.00 0.00 2.89; H2 0.09 -0.78 3.64; H3 -0.93 0.57 2.91; H4 0.92 0.57 2.74; Br5 -0.54 -2.10 1.42; Ti(s) 0.33 -1.62 -1.01; Si(s) -1.41 -3.67 -0.38"}}, "notes": ["In RPBE the reactant lies above the free molecule at this structure, so that method's rates here mean little.", "No barrier was sought between the gas and its adsorbed state."], "run_times": ["a search for a fragment's poses with the learned potential PET-MAD (95 atoms): 153 s on 16 vCPUs (Intel Xeon).", "a search for a step's saddles with the learned potential PET-MAD (95 atoms): 1,503 s on 16 vCPUs (Intel Xeon).", "rev-vdW-DF2 search for a saddle and its ends in our DFT code, with the learned potential PET-MAD choosing the steps, 2 runs (95 atoms): 853 to 857 s each on 16 vCPUs (AMD EPYC).", "rev-vdW-DF2 relaxation of a slab in our DFT code (90 atoms): 52 s on 16 vCPUs (Intel Xeon).", "rev-vdW-DF2 single point on a slab in our DFT code, with a search for lower electronic states, 3 runs (90 to 95 atoms): 31 to 1,010 s each on 16 vCPUs (AMD EPYC, Intel Xeon).", "r²SCAN+rVV10 single point on a slab in our DFT code, with a search for lower electronic states, 2 runs (90 to 95 atoms): 119 to 259 s each on 16 vCPUs (AMD EPYC, Intel Xeon).", "optB88-vdW single point on a slab in our DFT code, with a search for lower electronic states, 2 runs (90 to 95 atoms): 33 to 54 s each on 16 vCPUs (AMD EPYC).", "RPBE single point on a slab in our DFT code, with a search for lower electronic states, 2 runs (90 to 95 atoms): 43 to 44 s each on 16 vCPUs (AMD EPYC).", "searches for saddles and their ends with a learned potential, and not DFT (95 atoms): 22 s on one shared H100.", "rev-vdW-DF2 force constants of an adsorbate by finite differences in our DFT code (95 atoms): 520 s on 16 vCPUs (AMD EPYC)."]}